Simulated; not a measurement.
{"property": "capture of carriers at a defect's level", "host": "Hf₀.₅Zr₀.₅O₂ in hafnia's polar orthorhombic form, with Hf and Zr in alternate (001) planes", "formula": "HfZrO4", "space_group": "Pc", "defect": "Pt on a site of Hf", "symbol": "Pt_Hf", "level": "(-2/-3)", "method": "Every value is calculated by DFT, and not measured, in our plane-wave PAW DFT code. Each is under its method's name: the screened hybrid HSE06; DD-r²SCAN, which is r²SCAN with a share of 1/ε∞ = 0.205 of unscreened exact exchange; the middle-range hybrid HISS; or plain r²SCAN, whose gap is too narrow. The cell has 144 sites, on r²SCAN's lattice, with one mean-value k-point and smooth cutoffs centred on 510 eV (HSE06 and HISS) and 570 eV (DD-r²SCAN and r²SCAN). Each charge's start came from a search of many sites, shapes and spins in r²SCAN and HSE06. HSE06 relaxed those starts. To find two states that a downhill path joins, one charge's structure is then given the other charge and relaxed. Each method relaxed both states at those spins, and followed each along the line through the minima, with closed shells kept unpolarised. Lower electronic states were searched for at both minima's structures, and not at the other points. The points take a looser SCF tolerance than the default, which moved a test's energy by under 0.2 meV. Where the carrier leaves its orbital on the defect, the difference of the two curves is extended as a straight line. Levels have Kumagai and Oba's correction (Phys. Rev. B 89, 195205), and count from that method's own band edges. The ions beyond the cell are added, as a second vibration that a point charge displaces, to the relaxation energies, Huang–Rhys factors, light, barriers and cross-sections. Cross-sections follow Alkauskas, Yan and Van de Walle (Phys. Rev. B 90, 075202), on each method's anharmonic curves. All take HSE06's electron–phonon coupling with the bands within 26 meV of the edge, uncorrected for the cell's charge, and a point charge's Sommerfeld factor at HSE06's harmonic mean mass. That analysis is by our own code. There is no spin–orbit coupling, dispersion term, vibrational entropy or narrowing of the gap by vibrations.", "lab_check": {"result": "This kind missed most of the marks that were set before it was compared with measurements. Only its levels passed. The figures are HSE06's, mostly for Si, Ge and GaN, and no gate oxide or silicon nitride was checked.", "levels": "Passed in HSE06 and DD-r²SCAN, and missed in the other two. 55 of 57 were found, and missed by 0.13 eV on average (10% of the gap), and by up to 0.67. DD-r²SCAN's missed by 0.13, HISS's by 0.18 and r²SCAN's by 0.28. Differences within a host missed by 0.14 eV, which is 90% of their mean size, though those over 0.2 eV had the right sign in 93% of pairs. The only three in oxides (Ga₂O₃ and ZnO) were all about 0.4 eV too shallow (34 to 71% of their depth). HSE06's gaps of GaN and AlN are 8% too narrow, and the other hybrids' 5 to 16% too wide. Oxides' gaps may be further off.", "relaxation_energies": "Missed. 20 were too large by 0.17 eV on average (53% of the measured mean), as an offset and not a factor, and the other hybrids' were larger still. In GaN about 0.07 eV of that comes from how the measured ones are defined. Changes within a host were good to 28%, and those over 0.1 eV had the right sign in 96% of pairs. Ten phonon energies were 37% too low, largely as they leave out the ions beyond the cell.", "light": "Missed. All 16 energies were too low, by 0.45 eV on average (17%; DD-r²SCAN's missed by 12% and HISS's by 11%) and by up to 1.3 in ZnO, though changes over 0.2 eV within a host all had the right sign. Ten widths in GaN were within 11% on average, but their order was unreliable.", "cross_sections": "Missed badly. 30 of 44 got a value. The 16 that release under three times their relaxation energy were off by a median factor of 10, and by up to 10⁵. The other 14 were off by a median factor of about 6,000, and by up to 10¹⁰ or more, nearly all too low, as were all 7 at attractive centres.", "barriers": "Missed. The cross-sections' own had a value for only 11, which missed by 0.02 eV on average, or as much as their size. Of the 16 classical barriers on the curves, 8 were under 0.1 eV, and the rest were 0.12 to 2.3 eV. So a high barrier or a small cross-section here doesn't show that the real capture is slow."}, "known_error": "A random sample, of 69 levels of 25 defects, was repeated in HSE06 in a cell about twice as large, at one k-point. In gaps over 2 eV the levels moved by 0.3% of the gap on average, the relaxation energies by 1.5% of their mean and the barriers by 5% of theirs. In narrower gaps those were 1.3%, 7% and 27%, the last mostly in a few cases. Cross-sections typically moved under twofold, but at worst by over 10⁵ (in Ge). By the later, fuller set of those repeats, about one in nine distances between the minima, and one in seven Huang–Rhys factors, moved by 10% or more. Searching 26 crossings in all coordinates changed their barriers by about 20% of their mean, and lowered 5 by over 0.1 eV. In a small cell, VASP's HSE06 repeated 172 sums of the two relaxation energies to 0.3% of their mean in the wider gaps, and to 0.5% in the narrower. In one more it ended in another electronic state, and was 55% higher. A barrier that rests on an extended curve is rough. Searching 47 defects again, with three times the random moves, found a state that was over 0.1 eV lower at 5 of their 154 stable charges (3%), all in oxides.", "definitions": "Q is the mass-weighted distance along the straight line from the higher charge's minimum (x = 0) to the lower's (x = 1). A charge's relaxation energy is its energy at the other's structure above its own minimum. Its phonon energy is from the cell's curvature along Q about that minimum, and its Huang–Rhys factor counts the phonons in its relaxation. A barrier on the curves is the least classical energy at which the two states meet, with the carrier at its band's edge. Tunnelling or a crossing off the line can make a real activation energy far lower, and a repulsive centre's field adds to it. Marcus's is (released − λ)²/4λ, for the mean relaxation energy λ, where the two are within twofold. A capture is inverted if it releases more than the final charge's relaxation energy. Light's energies are vertical ones, between the level and that band's edge. They're given where they lie in the gap and both charges keep the carrier on the defect, and don't show that it glows. A width is at half height, for a Gaussian. It takes one vibration along the line for all those in the cell, and so is narrower than they would give wherever soft and stiff ones both take part. A cross-section is for direct capture by many phonons alone, into one final structure, and is the coefficient over √(3kT/m), with the density-of-states mass. It leaves out capture through excited or hydrogen-like states, other vibrations, Auger capture and light, so a real one can be far larger. The carrier is taken to be in its band, though many oxides trap holes by themselves. A host's atom between the sites, with an empty site beside it, has sometimes just swung aside by about 1 Å, with its bonds whole. A small v is a vacancy.", "notes_with_values_in_HSE06_unless_they_name_another_method": ["In this host HSE06 traps a hole with no defect, about 0.35 eV from its band's edge. So a defect binds one only by as much as its level is deeper than that.", "Some of these results are doubtful; see the notes after them."], "band_gap_eV": {"HSE06": 5.62, "DD-r²SCAN": 6.33, "HISS": 6.49, "r²SCAN": 4.47}, "level_above_valence_band_eV": {"HSE06": 4.82, "DD-r²SCAN": 5.12, "HISS": 5.54, "r²SCAN": 3.97}, "distance_between_the_minima_u½Å": {"HSE06": 2.4, "DD-r²SCAN": 2.44, "HISS": 2.44, "r²SCAN": 2.35}, "longest_move_of_an_atom_Å": {"HSE06": 0.27, "DD-r²SCAN": 0.28, "HISS": 0.28, "r²SCAN": 0.26}, "part_of_each_relaxation_energy_from_ions_beyond_the_cell_eV": 0.29, "states": [{"charge": -2, "net_spin_μB": 0, "structure_in_HSE06": "One Pt lies 0.88 Å from a 7-fold site of Hf, with 4 O at 1.97 to 2.05 Å and 1 Zr at 2.85 Å.", "relaxation_energy_eV": {"HSE06": 1.5, "DD-r²SCAN": 1.55, "HISS": 1.64, "r²SCAN": 1.36}, "phonon_energy_meV": {"HSE06": 46, "DD-r²SCAN": 47, "HISS": 48, "r²SCAN": 44}, "Huang_Rhys_factor": {"HSE06": 30.0, "DD-r²SCAN": 31.0, "HISS": 32.0, "r²SCAN": 28.0}}, {"charge": -3, "net_spin_μB": 1, "structure_in_HSE06": "One Pt lies 0.87 Å from a 7-fold site of Hf, with 4 O at 2.04 to 2.26 Å and 2 Zr at 2.83 to 2.88 Å.", "relaxation_is_a_rough_one_from_an_extended_curve_in": "r²SCAN", "relaxation_energy_eV": {"HSE06": 1.29, "DD-r²SCAN": 1.37, "HISS": 1.48, "r²SCAN": 1.12}, "phonon_energy_meV": {"HSE06": 38, "DD-r²SCAN": 38, "HISS": 40, "r²SCAN": 36}, "Huang_Rhys_factor": {"HSE06": 30.0, "DD-r²SCAN": 32.0, "HISS": 33.0, "r²SCAN": 27.0}}], "electron_capture": {"reaction": "Pt_Hf(-2) + e⁻ → Pt_Hf(-3)", "centre": "repulsive", "energy_released_eV": {"HSE06": 0.8, "DD-r²SCAN": 1.22, "HISS": 0.96, "r²SCAN": 0.5}, "barrier_on_the_curves_eV": {"HSE06": 0.06, "DD-r²SCAN": 0.01, "HISS": 0.06}, "Marcus's_barrier_eV": {"HSE06": 0.06, "DD-r²SCAN": 0.01, "HISS": 0.06, "r²SCAN": 0.11}, "absorbed_light_that_frees_the_carrier_eV": {"HSE06": 2.3, "DD-r²SCAN": 2.77, "HISS": 2.6, "r²SCAN": 1.85}, "direct_multiphonon_cross_section_at_300_K_cm²": {"HSE06": 3.3e-19, "DD-r²SCAN": 2.2e-18, "HISS": 3.5e-19, "r²SCAN": 6.5e-20}, "its_range_among_the_hybrids_in_decades": 0.8, "in_HSE06": {"coupling_eV_per_u½Å": 0.021, "coupling_taken_at": "Pt_Hf(-3)", "Sommerfeld_factor_at_300_K": 0.0004, "coefficient_at_300_K_cm³_per_s": 2.9e-12, "cross_section_cm²": {"150 K": 2.2e-20, "450 K": 1.3e-18}, "its_activation_energy_near_300_K_eV": 0.09}}, "hole_capture": {"reaction": "Pt_Hf(-3) + h⁺ → Pt_Hf(-2)", "centre": "attractive", "energy_released_eV": {"HSE06": 4.82, "DD-r²SCAN": 5.12, "HISS": 5.54, "r²SCAN": 3.97}, "barrier_on_the_curves_eV": {"DD-r²SCAN": "over 2.5", "HISS": "over 2.5"}, "Marcus's_barrier_eV": {"HSE06": 2.11, "DD-r²SCAN": 2.28, "HISS": "over 2.5", "r²SCAN": 1.51}, "emitted_light_eV": {"HSE06": 3.32, "DD-r²SCAN": 3.56, "HISS": 3.9, "r²SCAN": 2.62}, "its_width_at_0_K_eV": {"HSE06": 0.62, "DD-r²SCAN": 0.63, "HISS": 0.65, "r²SCAN": 0.59}, "doubts_on_the_cross_section": "In HSE06 the capture releases over three times its relaxation energy, where one vibration gives far too little, and other routes usually take over. An attractive centre often captures much faster through its hydrogen-like states.", "direct_multiphonon_cross_section_at_300_K_cm²": {"HSE06": "under 1e-24", "DD-r²SCAN": "under 1e-24", "HISS": "under 1e-24", "r²SCAN": "under 1e-24"}, "in_HSE06": {"coupling_eV_per_u½Å": 0.0042, "coupling_taken_at": "Pt_Hf(-2)", "Sommerfeld_factor_at_300_K": 27.0}}, "agreement_between_methods": {"the_level_lies": {"in the gap's upper half": "HSE06, DD-r²SCAN, HISS and r²SCAN"}, "the_lower_barrier_on_the_curves_is": {"the electron's": "HSE06, DD-r²SCAN, HISS and r²SCAN"}, "the_electron's_capture_is": {"not inverted": "HSE06, DD-r²SCAN, HISS and r²SCAN"}, "the_hole's_capture_is": {"inverted": "HSE06, DD-r²SCAN, HISS and r²SCAN"}, "range_of_λ_among_the_hybrids_as_percent_of_its_mean": 12}, "atoms_in_HSE06": {"orbital_that_takes_the_carrier": "By Löwdin's projections at x = 0.5 and one k-point, which can make like atoms differ, it has 53% on Pt1 (mostly d), 10% on O2 (mostly p), 7% on O4 (mostly p), 6% on O1 (mostly p) and 5% on O3 (mostly p), and 2% on the half of the atoms that is furthest from the defect.", "bonds_and_near_distances_that_change_most_Å_from_-2_to_-3": ["O4–Pt1 2.046 → 2.260", "O2–Pt1 1.993 → 2.203", "O4–Zr2 2.260 → 2.158", "O3–Pt1 2.021 → 2.117", "O2–Hf1 2.047 → 1.970", "Zr1–O2 2.122 → 2.046"], "columns": "atom | place at x = 0, in Å from the defect's middle | move to x = 1, in Å | moments at x = 0 and 1, in μB | Bader charges likewise", "nearest_atoms": ["Pt1 | 0.00 0.00 0.00 | -0.03 -0.04 0.02 | 0.00 0.69 | 0.92 0.53", "O1 | -0.92 1.74 0.15 | -0.01 0.05 0.03 | 0.00 0.04 | -1.24 -1.26", "O2 | 1.74 0.96 0.09 | 0.15 0.08 -0.05 | 0.00 0.10 | -1.24 -1.27", "O3 | 1.15 -1.62 -0.39 | 0.08 -0.06 -0.05 | 0.00 0.03 | -1.26 -1.29", "O4 | -1.68 -1.10 -0.40 | -0.16 -0.19 -0.10 | 0.00 0.07 | -1.27 -1.30", "Zr1 | 2.30 -0.07 -1.68 | -0.04 0.01 0.04 | 0.00 0.00 | 2.71 2.69", "Zr2 | -0.35 -2.43 -1.65 | -0.01 0.04 0.04 | 0.00 0.00 | 2.71 2.70", "Zr3 | -3.00 -0.05 -1.67 | -0.01 -0.01 0.01 | 0.00 0.01 | 2.73 2.72", "Hf1 | 2.62 2.63 0.89 | 0.02 0.02 0.00 | 0.00 0.02 | 2.77 2.75"]}, "curves_in_HSE06": {"columns": "x | Q in u½Å | the cell's energy in eV above its own minimum, of Pt_Hf(-2) | of Pt_Hf(-3). Brackets mark a point that the curve leaves out, as one charge's electrons are changing their state there or before it, and a dash one that wasn't obtained.", "points": ["-1.17 | -2.82 | 2.629 | –", "-0.89 | -2.15 | 1.425 | –", "-0.61 | -1.47 | 0.624 | –", "-0.32 | -0.77 | 0.162 | (1.238)", "0.00 | 0.00 | 0.000 | 0.999", "0.25 | 0.60 | 0.088 | 0.578", "0.50 | 1.20 | 0.334 | 0.257", "0.75 | 1.80 | 0.715 | 0.064", "1.00 | 2.40 | 1.211 | 0.000", "1.37 | 3.29 | 2.119 | 0.132", "1.79 | 4.31 | 3.357 | 0.583", "2.25 | 5.41 | 4.854 | 1.379", "2.75 | 6.62 | 6.636 | 2.575"]}, "repeats": {"HSE06_in_96_sites_at_one_k_point": {"level_above_valence_band_eV": 4.84, "distance_u½Å": 2.24, "relaxation_energies_eV": [1.49, 1.28], "barriers_eV": {"electron": 0.06, "hole": 2.34}, "sum_of_that_cell's_own_two_relaxation_energies_at_those_structures_eV": {"HSE06 in our DFT code": 2.106, "HSE06 in VASP 6.6.1, at 600 eV": 2.095}}}, "host_crystal": {"primitive_cell_Å": ["0.0000 5.0511 0.0000", "-0.0077 0.0000 5.0781", "5.2654 0.0000 -0.0080"], "supercell_matrix": [[-2, 1, -1], [1, -2, -1], [-1, -2, 1]], "nearest_image_Å": 12.5, "means_over_directions_in_r²SCAN": {"optical_permittivity": 4.88, "static_permittivity": 23.6, "mean_longitudinal_optical_phonon_meV": 83}, "masses_of_one_band_and_valley_in_HSE06": {"electron": {"density_of_states": 1.8, "harmonic_mean": 1.8}, "hole": {"density_of_states": 2.5, "harmonic_mean": 1.7}}}, "notes_on_the_results": {"notes_with_values_in_HSE06_unless_they_name_another_method": ["This Pt_Hf(-3) lies 0.30 eV above the lowest that was found at that charge, and so is metastable. The level between the two charges' lowest states is at 4.52 eV from the valence band's edge.", "Pt_Hf(-3) is never the lowest charge (a negative U), by at least 0.39 eV: -2 and -4 are equal at 4.13 eV from the valence band's edge."]}, "run_times": ["HSE06 relaxation and search for lower electronic states in our DFT code, 4 runs (144 atoms): 29 to 34 s each on one H200.", "HSE06 in our DFT code: both charges' relaxations, the points of both curves, and the searches for lower electronic states, 2 runs (96 to 144 atoms): 156 to 209 s each on one H200.", "HSE06 relaxation of the perfect supercell, and band edges in the primitive cell, in our DFT code, 2 runs (96 to 144 atoms): 12 to 24 s each on one H200.", "HSE06 electron–phonon couplings with the band edges in our DFT code (144 atoms): 159 s on one H200.", "DD-r²SCAN in our DFT code: both charges' relaxations, the points of both curves, and the searches for lower electronic states (144 atoms): 359 s on one H200.", "DD-r²SCAN relaxation of the perfect supercell, and band edges in the primitive cell, in our DFT code (144 atoms): 31 s on one H200.", "HISS in our DFT code: both charges' relaxations, the points of both curves, and the searches for lower electronic states (144 atoms): 423 s on one H200.", "HISS relaxation of the perfect supercell, and band edges in the primitive cell, in our DFT code (144 atoms): 34 s on one H200.", "r²SCAN in our DFT code: both charges' relaxations, the points of both curves, and the searches for lower electronic states (144 atoms): 773 s on 32 vCPUs (AMD EPYC).", "r²SCAN relaxation of the perfect supercell, and band edges in the primitive cell, in our DFT code (144 atoms): 30 s on 32 vCPUs (AMD EPYC)."]}